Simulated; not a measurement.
{"formula": "ThCoGeN", "space_group": "P4/nmm", "property": "magnetic ground state among collinear orders", "method": {"name": "r²SCAN", "program": "dft", "known_error": "On metals of V to Ni other than oxides and halides in our tests, it told rightly whether a magnet has a net moment or is an antiferromagnet in 82 of 96, made strong magnets' net moments 14% too large on average, and gave moments to 13 of 22 that have no magnetic order. Its competing phases and elements may have used any of our builds. Put on one zero, their energies agreed within 0.13 meV per atom in nine of ten, but about one magnetic run in fifty ended in another state."}, "notes": ["The moments are spins alone, and a site's is that within a sphere whose radius is about 0.4 of its atom's shortest bond.", "The values with spin–orbit coupling rest on a further run, with no atom moved and the spins started along c. All the others leave it out.", "Plain r²SCAN's moments in the antiferromagnetic metals that we tested were about right where the measured ones are large, but 1 to 2 μB too high where those are about 2 μB or less. Plain r²SCAN also gives moments, small or large, to many metals that have no magnetic order."], "caution": "Some of these results are doubtful; see the notes after them.", "structure": {"origin_choice": 2, "cell": {"a": 4.089, "c": 8.328}, "sites": [["Th", "2c", 0.25, 0.25, 0.3623], ["Co", "2a", 0.75, 0.25, 0], ["Ge", "2c", 0.25, 0.25, 0.8631], ["N", "2b", 0.75, 0.25, 0.5]], "relaxed_in": "r²SCAN", "starting_structure": "a calculated one from the Alexandria database"}, "values": {"magnetic_order": "antiferromagnetic", "kind_of_order_is_decided_in_this_method": true, "net_moment_μB_per_formula_unit": 0.0, "site_moments_μB": {"Co": [1.31, -1.31]}, "with_spin_orbit": {"sizes_of_spin_moments_μB": {"Co": 1.31}}, "without_it_on_the_same_k_points": {"sizes_of_spin_moments_μB": {"Co": 1.32}}, "list_of_orders": [{"order": "spins opposed in half of the Co–Co pairs at 2.86 Å, all at 4.04 Å and none at 8.41 Å", "energy_meV_per_magnetic_atom": -38}, {"order": "spins opposed in half of the Co–Co pairs at 2.86 Å, all at 4.04 Å and half at 8.41 Å", "energy_meV_per_magnetic_atom": -36}, {"order": "the ground state's order (spins opposed in half of the Co–Co pairs at 2.86 Å, all at 4.04 Å and all at 8.41 Å)", "energy_meV_per_magnetic_atom": -34}, {"order": "spins opposed in all of the Co–Co pairs at 2.86 Å, none at 4.04 Å and none at 8.41 Å (1.0 μB on Co)", "energy_meV_per_magnetic_atom": -27}, {"order": "no moments", "energy_meV_per_magnetic_atom": 0}]}, "ground_state": {"method": "r²SCAN", "program": "dft", "energy_above_hull_meV_per_atom": 0}, "notes_on_the_results": {"notes": ["By their coarse meshes of k-points, the list's energies can be several meV off.", "Spins are opposed in half of the Co–Co pairs at 2.89 Å and in all at 4.09 Å. The spins form alternating (111) layers, 2.7 Å apart.", "This is the lowest state found from 11 collinear starts. The list's distances and energies, per Co, are from rougher runs with fewer k-points, on the structure relaxed from parallel spins. With the two compared states relaxed and with the full k-points, this state lies 51 meV per Co below the state without moments. The order that is lowest in the list ends 0.1 meV per Co above this one. The list leaves out further states, from −26 up.", "In its magnetic order, a distortion strains the crystal by up to 0.2%, which is averaged out in the structure that is given."]}}